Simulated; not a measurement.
{"formula": "FrBH4", "space_group": "F-43m", "property": "band gap", "method": {"name": "HSE06, without phonons or spin–orbit coupling, but for the values that name the coupling", "program": "dft"}, "notes": ["The change that spin–orbit coupling makes to the gap is from HSE06 made self-consistent with it.", "The remaining notes are on the crystal's structure and ground state.", "Nearly all the compounds of Fr from which the hull is built are copies of like elements' compounds, so a missing competing phase is likelier than usual."], "values": {"band_gap_eV": 6.79, "gap_type": "indirect", "valence_top_at": "W", "conduction_bottom_at": "Γ", "least_direct_gap_eV": 6.88, "least_direct_gap_at": "X", "band_gap_with_spin_orbit_eV": 6.62, "least_direct_gap_with_spin_orbit_eV": 6.72}, "structure": {"cell": {"a": 7.502}, "sites": [["Fr", "4a", 0, 0, 0], ["B", "4b", 0.5, 0.5, 0.5], ["H", "16e", 0.4056, 0.4056, 0.4056]], "relaxed_in": "r²SCAN", "starting_structure": "a guess, made by putting other elements into another crystal's structure, with its cell estimated from like compounds, by learned potentials and a fit to DFT's volumes"}, "ground_state": {"method": "r²SCAN", "program": "dft", "energy_above_hull_meV_per_atom": 0, "band_gap_eV": 6.07, "band_gap_with_spin_orbit_eV": 5.91, "magnetic_order": "none"}, "notes_on_the_results": {"on_the_method": {"known_error": "In our tests on 19 crystals other than halides to which it gave over 6 eV, HSE06 missed the measured gap, mostly an edge of absorption, by 0.65 eV on average, and was usually too narrow."}}, "run_times": {"this_property": ["HSE06 single point (6 atoms, 4×4×4 k-mesh): 3 s on 16 vCPUs (AMD EPYC).", "HSE06+SOC single point (6 atoms, 4×4×4 k-mesh): 1.9 min on 16 vCPUs (Intel Xeon).", "Together these used 31 vCPU-minutes."]}}